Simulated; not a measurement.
{"material": "Pnma NiSi(011) on Fm-3m YP(100)", "family": "joints between two conductors", "design": {"substrate": "YP", "film": "NiSi", "fit": 1}, "method": "One abrupt interface between two stoichiometric slabs in vacuum, at 0 K, with the film strained to the substrate. Indices are on the axes of each space group's standard setting. Each crystal was relaxed beforehand in r²SCAN+rVV10 in VASP. The learned potential PET-MAD ranked its faces and endings, and with D3 chose the arrangement, and but for magnetic metals and some other magnets set the film's thinning and inner displacements and each slab's far face, which DFT holds as they are. r²SCAN+rVV10 in our DFT code (PAW, 480 eV, dipole correction) relaxed up to 6 Å on each side of the interface, and the same atoms of each slab alone, for up to three pairs of endings. The values are those of the pair with the highest work of separation less the cost of its two cuts, which is the potential's less what the bare slabs gain in DFT.", "check_against_measurements": {"summary": "The works were compared with published values for 30 pairs. The 6 pairs of solid elements, whose values rest on estimated surface energies, were 0.27 J/m² off (root mean square), but the 24 of a metal on a carbide, nitride or boride, mostly measured as liquid drops and then raised by 28% (the median by which the solid metals' calculated surface energies exceed their liquids' measured surface tensions), were 1.3 J/m² too high on average, and their differences hardly beat predicting none (1.15 against 1.26 J/m²). The work functions of 41 faces, nearly all of elements, were 0.31 eV off, and 0.11 eV too low on average. Works between other compounds, and the distance, are unchecked. About a fifth of the library was added after this comparison: most of its magnets, ordered alloys and semimetals, every crystal of over 24 atoms, and those with Pr, Nd or a noble gas.", "properties": {"work of separation": {"bar": "missed, with an error in a change of 1.18 J/m², against a bar of 0.45 and 1.44 for predicting no change", "least_change_taken_as_resolved": "1.45 J/m²"}, "contact potential": {"bar": "missed, with an error in a change of 0.41 eV, against a bar of 0.30 and 0.82 for predicting no change", "least_change_taken_as_resolved": "0.45 eV"}}}, "warnings": ["Nothing tests how far the two crystals would react in time, or whether this interface could be grown. Other faces, endings or oxygen contents can give very different values."], "caution": "Some of these results are doubtful; see the notes after them.", "substrate": {"formula": "YP", "space_group": "Fm-3m", "lattice_lengths_A": [5.67, 5.67, 5.67], "face": "(100)", "cells_in_the_ending": 1, "outer_planes_before_relaxing": "YP, YP at 2.8 Å", "on_the_relaxed_bare_face": "each element's outermost atom lies at a depth of 0.0 Å for P and 0.1 Å for Y", "bare_work_function_eV": 4.03}, "film": {"formula": "NiSi", "space_group": "Pnma", "lattice_lengths_A": [5.109, 3.329, 5.567], "face": "(011)", "cells_in_the_ending": 1, "outer_planes_before_relaxing": "Si₂, Ni₂ at 0.8 Å, Ni₂ at 1.1 Å, Si₂ at 1.9 Å", "on_the_relaxed_bare_face": "each element's outermost atom lies at a depth of 0.0 Å for Si and 0.8 Å for Ni", "note": "The lattice lengths are the unstrained crystal's, and the bare levels the strained film's.", "bare_work_function_eV": 4.83}, "fit": "4 cells of NiSi(011) on 8 of YP(100), with [1-11] along [011], in 128.6 Å² and 240 atoms; the film is strained by +0.1% and −3.1% in the plane and +1.6% along its normal", "values": {"work_of_separation_J_per_m2": 1.81, "shortest_distance_across_A": 2.26, "contact_potential_eV": 0.8}, "standard_errors": {}, "definitions": {"work_of_separation_J_per_m2": "The energy to part the interface into two relaxed slabs, with the film still strained.", "shortest_distance_across_A": "The shortest distance between an atom of the substrate and one of the film.", "contact_potential_eV": "The film's work function less the substrate's, on the bare faces that join."}, "search": ["the learned potential PET-MAD, with D3's dispersion, relaxed 32 placings, and has a work of separation of 1.85 J/m² for this one", "YP ends, before relaxing and in one cell of its face, in YP, YP at 2.8 Å", "NiSi ends, before relaxing and in one cell of its face, in Si₂, Ni₂ at 0.8 Å, Ni₂ at 1.1 Å, Si₂ at 1.9 Å"], "other_endings": [], "bonding": "shortest distance across 2.26 Å (Si–P, the film's atom first); contacts within 1.17 times their covalent radii and 0.7 Å of both atoms' shortest: Si–P 5.4 per nm² at 2.26–2.52 Å, Ni–P 1.6 per nm² at 2.38–2.60 Å, Si–Y 3.9 per nm² at 2.82–2.98 Å, Ni–Y 10.1 per nm² at 3.00–3.55 Å", "structure": {"cell_A": [[-8.018, 0.0, 0.0], [-4.009, -16.036, 0.0], [0.0, 0.0, 40.32]], "symbols": "Y P Y P Y P Y P Y P Y P Y P Y P Y P Y P Y P Y P Y P Y P Y P Y P Y P Y P Y P Y P Y P Y P Y P Y P Y P Y P Y P Y P Y P Y P Y P Y P Y P Y P Y P Y P Y P Y P Y P Y P Si Si Ni Ni Ni Ni Si Si Si Si Ni Ni Ni Ni Si Si Si Si Ni Ni Ni Ni Si Si Si Si Ni Ni Ni Ni Si Si Si Si Ni Ni Ni Ni Si Si Si Si Ni Ni Ni Ni Si Si Si Si Ni Ni Ni Ni Si Si Si Si Ni Ni Ni Ni Si Si Si Si Ni Ni Ni Ni Si Si Si Si Ni Ni Ni Ni Si Si Si Si Ni Ni Ni Ni Si Si Si Si Ni Ni Ni Ni Si Si Si Si Ni Ni Ni Ni Si Si Si Si Ni Ni Ni Ni Si Si Si Si Ni Ni Ni Ni Si Si Si Si Ni Ni Ni Ni Si Si Si Si Ni Ni Ni Ni Si Si Si Si Ni Ni Ni Ni Si Si Si Si Ni Ni Ni Ni Si Si Si Si Ni Ni Ni Ni Si Si", "substrate_atoms": 80, "positions_from_the_learned_potential_A": [[-8.02, -12.02, 6.95], [-6.01, -10.02, 6.83], [-6.01, -10.02, 9.68], [-8.02, -12.03, 9.7], [-8.02, -12.03, 12.52], [-6.01, -10.02, 12.52], [-6.01, -10.02, 15.34], [-8.0, -12.02, 15.29], [-8.02, -12.11, 17.99], [-6.03, -10.06, 18.22], [-8.02, -8.01, 6.95], [-6.01, -6.01, 6.83], [-6.01, -6.01, 9.68], [-8.02, -8.02, 9.7], [-8.02, -8.02, 12.52], [-6.01, -6.01, 12.52], [-6.06, -6.0, 15.39], [-8.02, -8.02, 15.46], [-8.1, -8.06, 18.4], [-6.09, -5.92, 18.46], [-8.02, -4.0, 6.95], [-6.01, -2.0, 6.83], [-6.01, -2.0, 9.68], [-8.02, -4.01, 9.7], [-8.02, -4.01, 12.52], [-6.01, -2.0, 12.52], [-5.98, -2.03, 15.3], [-8.04, -4.0, 15.36], [-8.05, -3.87, 18.12], [-5.94, -2.01, 18.07], [-4.01, -12.02, 6.95], [-10.02, -10.02, 6.83], [-10.02, -10.02, 9.68], [-4.01, -12.03, 9.7], [-4.01, -12.03, 12.52], [-10.02, -10.02, 12.52], [-10.02, -10.01, 15.43], [-3.99, -12.01, 15.41], [-3.97, -12.04, 18.3], [-10.05, -10.03, 18.4], [-4.01, -8.01, 6.95], [-2.0, -6.01, 6.83], [-2.0, -6.01, 9.68], [-4.01, -8.02, 9.7], [-4.01, -8.02, 12.52], [-2.0, -6.01, 12.52], [-2.01, -6.04, 15.32], [-4.04, -8.01, 15.33], [-4.07, -7.98, 18.06], [-2.05, -6.0, 18.1], [-4.01, -4.0, 6.95], [-2.0, -2.0, 6.83], [-2.0, -2.0, 9.68], [-4.01, -4.01, 9.7], [-4.01, -4.01, 12.52], [-2.0, -2.0, 12.52], [-2.04, -2.0, 15.3], [-4.02, -4.04, 15.38], [-3.96, -4.03, 18.2], [-2.06, -1.95, 18.09], [-8.02, -16.03, 6.95], [-6.01, -14.03, 6.83], [-6.01, -14.03, 9.68], [-8.02, -16.03, 9.7], [-4.01, 0.0, 12.52], [-6.01, -14.03, 12.52], [-5.96, -14.03, 15.35], [-8.01, -16.02, 15.36], [-8.04, -15.96, 18.17], [-5.93, -14.08, 18.25], [-4.01, -16.03, 6.95], [-10.02, -14.03, 6.83], [-10.02, -14.03, 9.68], [-4.01, -16.03, 9.7], [0.0, 0.0, 12.52], [-10.02, -14.03, 12.52], [-10.01, -14.01, 15.27], [-8.0, -0.02, 15.3], [-7.96, -0.08, 18.02], [-10.02, -14.06, 17.98], [-8.36, -9.28, 33.49], [-6.35, -6.59, 33.48], [-9.35, -11.17, 32.72], [-5.38, -11.14, 32.76], [-6.43, -8.69, 32.47], [-2.33, -8.8, 32.46], [-7.33, -10.67, 31.71], [-4.42, -9.24, 31.73], [-9.69, -10.21, 30.72], [-7.59, -7.67, 30.72], [-5.58, -8.18, 29.92], [-6.66, -12.1, 29.92], [-7.72, -9.75, 29.58], [-6.66, -5.8, 29.59], [-8.64, -11.7, 28.77], [-5.71, -10.27, 28.78], [-6.03, -7.3, 27.86], [-8.96, -8.73, 27.85], [-6.95, -9.25, 27.04], [-3.01, -9.19, 27.04], [-9.08, -10.84, 26.7], [-8.01, -6.89, 26.69], [-4.98, -8.78, 25.88], [-7.07, -11.36, 25.89], [-7.39, -8.38, 24.98], [-10.35, -9.81, 24.96], [-8.36, -10.36, 24.15], [-4.31, -10.29, 24.03], [-5.38, -7.93, 23.77], [-9.35, -8.0, 23.82], [-6.39, -9.88, 23.21], [-8.46, -12.37, 22.97], [-8.77, -9.45, 22.0], [-6.43, -6.71, 22.07], [-4.48, -7.36, 21.12], [-5.52, -11.25, 21.59], [-6.63, -8.8, 21.31], [-2.59, -8.95, 20.61], [-7.27, -10.67, 20.31], [-4.82, -9.55, 20.3], [-5.36, -13.28, 33.49], [-3.34, -10.6, 33.48], [-6.34, -15.17, 32.72], [-10.39, -15.15, 32.76], [-3.42, -12.7, 32.47], [-7.34, -12.81, 32.46], [-4.32, -14.68, 31.71], [-9.43, -13.25, 31.73], [-6.69, -14.22, 30.72], [-4.58, -11.68, 30.72], [-10.59, -12.19, 29.92], [-7.66, -0.08, 29.92], [-4.71, -13.76, 29.58], [-3.65, -9.81, 29.59], [-5.63, -15.71, 28.77], [-10.72, -14.28, 28.78], [-3.02, -11.31, 27.86], [-5.95, -12.74, 27.85], [-3.94, -13.26, 27.04], [-8.02, -13.2, 27.04], [-6.07, -14.85, 26.7], [-5.0, -10.9, 26.69], [-9.99, -12.79, 25.88], [-4.06, -15.36, 25.89], [-4.39, -12.39, 24.98], [-7.34, -13.83, 24.97], [-5.33, -14.36, 24.2], [-9.38, -14.28, 24.14], [-10.46, -11.92, 23.84], [-6.38, -12.02, 23.86], [-11.37, -13.89, 23.08], [-1.45, -0.39, 23.07], [-5.72, -13.42, 22.13], [-3.3, -10.79, 21.94], [-9.51, -11.2, 20.48], [-10.68, -15.22, 21.24], [-3.62, -12.85, 21.13], [-7.61, -12.85, 20.94], [-4.75, -14.6, 20.29], [-9.71, -13.46, 20.14], [-6.36, -1.26, 33.49], [-8.35, -14.6, 33.48], [-7.34, -3.15, 32.72], [-3.38, -3.12, 32.76], [-4.43, -0.67, 32.47], [-0.32, -0.78, 32.46], [-5.32, -2.65, 31.71], [-2.42, -1.22, 31.73], [-7.69, -2.2, 30.72], [-9.6, -15.68, 30.72], [-3.57, -0.16, 29.92], [-4.66, -4.08, 29.92], [-5.71, -1.73, 29.58], [-8.66, -13.82, 29.59], [-6.63, -3.68, 28.77], [-3.7, -2.25, 28.78], [-8.03, -15.32, 27.86], [-6.96, -0.72, 27.85], [-4.94, -1.24, 27.04], [-1.0, -1.17, 27.04], [-7.07, -2.82, 26.7], [-10.01, -14.91, 26.69], [-2.98, -0.76, 25.88], [-5.06, -3.34, 25.89], [-5.41, -0.37, 24.97], [-8.31, -1.81, 24.97], [-6.31, -2.33, 24.13], [-2.35, -2.27, 24.15], [-7.48, -15.91, 23.81], [-11.39, -16.01, 23.8], [-4.33, -1.86, 23.07], [-6.36, -4.37, 22.95], [-6.65, -1.35, 22.01], [-8.61, -14.74, 21.99], [-6.61, -15.36, 21.29], [-3.64, -3.23, 21.25], [-4.6, -0.83, 21.09], [-0.59, -0.8, 21.03], [-5.65, -2.65, 20.23], [-2.6, -1.46, 20.25], [-3.35, -5.27, 33.49], [-1.34, -2.58, 33.48], [-4.34, -7.16, 32.72], [-8.39, -7.13, 32.76], [-1.42, -4.68, 32.47], [-5.33, -4.79, 32.46], [-2.32, -6.66, 31.71], [-7.43, -5.23, 31.73], [-4.68, -6.21, 30.72], [-2.58, -3.66, 30.72], [-8.59, -4.17, 29.92], [-9.67, -8.09, 29.92], [-2.7, -5.74, 29.58], [-1.65, -1.79, 29.59], [-3.62, -7.69, 28.77], [-8.71, -6.26, 28.78], [-1.02, -3.3, 27.86], [-3.95, -4.72, 27.85], [-1.93, -5.24, 27.04], [-6.01, -5.18, 27.04], [-4.07, -6.83, 26.7], [-3.0, -2.89, 26.69], [-7.99, -4.77, 25.88], [-2.05, -7.35, 25.89], [-2.35, -4.39, 24.96], [-5.27, -5.8, 24.95], [-3.29, -6.35, 24.11], [-7.32, -6.26, 24.15], [-8.41, -3.9, 23.78], [-4.32, -3.97, 23.82], [-9.34, -5.87, 23.09], [-3.34, -8.41, 22.86], [-3.65, -5.37, 21.99], [-1.53, -2.74, 22.02], [-7.55, -3.34, 21.23], [-8.59, -7.27, 21.37], [-1.57, -4.84, 21.12], [-5.55, -4.9, 20.78], [-2.45, -6.72, 20.23], [-7.61, -5.58, 20.32]], "relaxed_positions_A": [[-8.02, -12.02, 6.95], [-6.01, -10.02, 6.83], [-6.01, -10.02, 9.68], [-8.02, -12.03, 9.7], [-8.02, -12.03, 12.52], [-6.01, -10.02, 12.52], [-6.01, -10.02, 15.34], [-7.99, -12.03, 15.3], [-7.99, -12.12, 18.0], [-6.02, -10.08, 18.17], [-8.02, -8.01, 6.95], [-6.01, -6.01, 6.83], [-6.01, -6.01, 9.68], [-8.02, -8.02, 9.7], [-8.02, -8.02, 12.52], [-6.01, -6.01, 12.52], [-6.06, -6.02, 15.37], [-8.03, -8.03, 15.45], [-8.07, -8.09, 18.39], [-6.11, -5.94, 18.43], [-8.02, -4.0, 6.95], [-6.01, -2.0, 6.83], [-6.01, -2.0, 9.68], [-8.02, -4.01, 9.7], [-8.02, -4.01, 12.52], [-6.01, -2.0, 12.52], [-5.99, -2.04, 15.28], [-8.05, -4.01, 15.35], [-8.05, -3.91, 18.1], [-5.96, -2.02, 18.1], [-4.01, -12.02, 6.95], [-10.02, -10.02, 6.83], [-10.02, -10.02, 9.68], [-4.01, -12.03, 9.7], [-4.01, -12.03, 12.52], [-10.02, -10.02, 12.52], [-10.02, -10.02, 15.4], [-3.99, -12.03, 15.4], [-3.96, -12.04, 18.28], [-10.03, -10.05, 18.42], [-4.01, -8.01, 6.95], [-2.0, -6.01, 6.83], [-2.0, -6.01, 9.68], [-4.01, -8.02, 9.7], [-4.01, -8.02, 12.52], [-2.0, -6.01, 12.52], [-2.02, -6.05, 15.32], [-4.04, -8.02, 15.34], [-4.07, -7.99, 18.08], [-2.07, -6.02, 18.12], [-4.01, -4.0, 6.95], [-2.0, -2.0, 6.83], [-2.0, -2.0, 9.68], [-4.01, -4.01, 9.7], [-4.01, -4.01, 12.52], [-2.0, -2.0, 12.52], [-2.03, -2.01, 15.29], [-4.02, -4.04, 15.38], [-3.98, -4.04, 18.19], [-2.05, -1.98, 18.12], [-8.02, -16.03, 6.95], [-6.01, -14.03, 6.83], [-6.01, -14.03, 9.68], [-8.02, -16.03, 9.7], [-4.01, 0.0, 12.52], [-6.01, -14.03, 12.52], [-5.96, -14.04, 15.32], [-8.0, -16.03, 15.35], [-8.02, -15.98, 18.12], [-5.91, -14.1, 18.23], [-4.01, -16.03, 6.95], [-10.02, -14.03, 6.83], [-10.02, -14.03, 9.68], [-4.01, -16.03, 9.7], [0.0, 0.0, 12.52], [-10.02, -14.03, 12.52], [-10.01, -14.02, 15.27], [-7.99, -0.03, 15.31], [-7.96, -0.09, 18.02], [-9.99, -14.08, 18.02], [-8.36, -9.25, 33.57], [-6.35, -6.56, 33.56], [-9.35, -11.14, 32.8], [-5.38, -11.11, 32.83], [-6.43, -8.66, 32.55], [-2.33, -8.77, 32.54], [-7.33, -10.64, 31.79], [-4.42, -9.21, 31.8], [-9.69, -10.19, 30.79], [-7.59, -7.64, 30.8], [-5.58, -8.15, 29.99], [-6.66, -12.07, 29.99], [-7.72, -9.72, 29.66], [-6.66, -5.77, 29.66], [-8.64, -11.67, 28.85], [-5.71, -10.24, 28.85], [-6.03, -7.28, 27.93], [-8.96, -8.71, 27.93], [-6.95, -9.23, 27.12], [-3.01, -9.16, 27.12], [-9.08, -10.81, 26.77], [-8.01, -6.87, 26.77], [-4.98, -8.75, 25.96], [-7.07, -11.33, 25.96], [-7.39, -8.35, 25.04], [-10.35, -9.77, 25.01], [-8.36, -10.32, 24.21], [-4.32, -10.26, 24.07], [-5.38, -7.9, 23.83], [-9.35, -7.96, 23.86], [-6.39, -9.84, 23.24], [-8.47, -12.35, 23.04], [-8.74, -9.44, 22.01], [-6.46, -6.72, 22.11], [-4.48, -7.34, 21.17], [-5.53, -11.23, 21.63], [-6.62, -8.8, 21.32], [-2.6, -8.95, 20.7], [-7.26, -10.69, 20.33], [-4.81, -9.56, 20.32], [-5.36, -13.26, 33.57], [-3.34, -10.57, 33.56], [-6.34, -15.15, 32.8], [-10.39, -15.12, 32.83], [-3.42, -12.67, 32.55], [-7.34, -12.78, 32.54], [-4.32, -14.65, 31.79], [-9.43, -13.22, 31.8], [-6.69, -14.2, 30.79], [-4.58, -11.65, 30.8], [-10.59, -12.16, 29.99], [-7.66, -0.05, 29.99], [-4.71, -13.73, 29.66], [-3.65, -9.78, 29.66], [-5.63, -15.68, 28.85], [-10.72, -14.25, 28.85], [-3.02, -11.29, 27.93], [-5.95, -12.71, 27.93], [-3.94, -13.24, 27.12], [-8.02, -13.17, 27.12], [-6.07, -14.82, 26.77], [-5.0, -10.88, 26.77], [-9.99, -12.76, 25.96], [-4.06, -15.34, 25.96], [-4.38, -12.36, 25.04], [-7.33, -13.8, 25.03], [-5.32, -14.33, 24.24], [-9.38, -14.25, 24.19], [-10.44, -11.89, 23.92], [-6.37, -11.98, 23.91], [-11.36, -13.85, 23.12], [-1.44, -0.35, 23.11], [-5.72, -13.41, 22.15], [-3.29, -10.82, 21.98], [-9.51, -11.17, 20.46], [-10.72, -15.22, 21.27], [-3.65, -12.86, 21.15], [-7.65, -12.85, 21.03], [-4.79, -14.63, 20.3], [-9.74, -13.45, 20.18], [-6.36, -1.23, 33.57], [-8.35, -14.58, 33.56], [-7.34, -3.12, 32.8], [-3.38, -3.09, 32.83], [-4.43, -0.64, 32.55], [-0.32, -0.76, 32.54], [-5.32, -2.62, 31.79], [-2.42, -1.19, 31.8], [-7.69, -2.17, 30.79], [-9.6, -15.66, 30.8], [-3.57, -0.13, 29.99], [-4.66, -4.06, 29.99], [-5.71, -1.71, 29.66], [-8.66, -13.79, 29.66], [-6.63, -3.65, 28.85], [-3.7, -2.23, 28.85], [-8.03, -15.29, 27.93], [-6.96, -0.69, 27.93], [-4.94, -1.21, 27.12], [-1.0, -1.14, 27.12], [-7.07, -2.79, 26.77], [-10.01, -14.88, 26.77], [-2.98, -0.73, 25.96], [-5.06, -3.31, 25.96], [-5.4, -0.34, 25.02], [-8.3, -1.78, 25.03], [-6.3, -2.29, 24.19], [-2.34, -2.23, 24.22], [-7.46, -15.88, 23.86], [-11.38, -15.97, 23.86], [-4.31, -1.83, 23.1], [-6.38, -4.34, 23.01], [-6.66, -1.33, 22.06], [-8.64, -14.75, 22.04], [-6.63, -15.37, 21.33], [-3.66, -3.22, 21.28], [-4.61, -0.83, 21.13], [-0.61, -0.81, 21.08], [-5.67, -2.65, 20.25], [-2.61, -1.47, 20.27], [-3.35, -5.24, 33.57], [-1.34, -2.55, 33.56], [-4.34, -7.13, 32.8], [-8.39, -7.1, 32.83], [-1.42, -4.65, 32.55], [-5.33, -4.77, 32.54], [-2.32, -6.63, 31.79], [-7.43, -5.2, 31.8], [-4.68, -6.18, 30.79], [-2.58, -3.63, 30.8], [-8.59, -4.14, 29.99], [-9.67, -8.07, 29.99], [-2.7, -5.71, 29.66], [-1.65, -1.76, 29.66], [-3.62, -7.66, 28.85], [-8.71, -6.24, 28.85], [-1.02, -3.27, 27.93], [-3.95, -4.7, 27.93], [-1.93, -5.22, 27.12], [-6.01, -5.15, 27.12], [-4.07, -6.8, 26.77], [-3.0, -2.86, 26.77], [-7.99, -4.74, 25.96], [-2.05, -7.32, 25.96], [-2.36, -4.37, 25.02], [-5.26, -5.78, 25.01], [-3.28, -6.32, 24.15], [-7.31, -6.22, 24.21], [-8.41, -3.87, 23.84], [-4.32, -3.94, 23.86], [-9.3, -5.84, 23.12], [-3.35, -8.39, 22.92], [-3.63, -5.35, 22.02], [-1.55, -2.74, 22.08], [-7.56, -3.33, 21.27], [-8.59, -7.27, 21.39], [-1.57, -4.83, 21.14], [-5.57, -4.88, 20.9], [-2.44, -6.72, 20.25], [-7.62, -5.57, 20.34]], "largest_force_eV_per_A": 0.029}, "notes_on_the_results": {"warnings": ["YP has few states at its Fermi level, which its faces, strain or doping can therefore move, and it's calculated without spin–orbit coupling."]}, "run_times": ["structure search with the learned potential PET-MAD and D3 (240 atoms): 417 s on 16 vCPUs (AMD EPYC).", "r²SCAN+rVV10 relaxation of a slab in our DFT code, 3 runs (80 to 240 atoms): 33 to 1,475 s each on 16 vCPUs (AMD EPYC, Intel Xeon).", "r²SCAN+rVV10 single point of a slab in our DFT code, 2 runs (160 to 240 atoms): 362 to 1,004 s each on 60 vCPUs (Intel Xeon).", "r²SCAN+rVV10 single point of a slab in our DFT code (80 atoms): 91 s on 16 vCPUs (AMD EPYC)."]}